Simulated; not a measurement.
{"formula": "BiTe", "space_group": "P-3m1", "property": "lattice thermal conductivity", "of": {"temperature_K": 300}, "method": {"name": "the phonons' Boltzmann equation with three-phonon, four-phonon and isotope scattering but none by electrons, and wave-like tunnelling between branches, on forces from r²SCAN+rVV10", "program": "The DFT code, phono3py 4.13 and FourPhonon 1.3, with our own scripts for the force constants", "known_error": "In our test of r²SCAN+rVV10 near 300 K on 14 crystals of layers or chains, and none of molecules, it was typically a factor of 1.4 from the measured value, and mostly too high. None of those was a metal or a magnet, or held hydrogen."}, "notes": ["The conductivity is a mean over directions, for the perfect lattice as it is at 0 K, whether or not that survives to this temperature.", "The force constants were fitted to the forces in 90 randomly displaced supercells, without the long-range forces of Born charges, which need a gap.", "Across weak bonds the value is the least sure: in three layered crystals, other random supercells moved it by 11 to 24%, and the ratio of the best direction to the worst by up to 37%.", "The strongest bonds set the cubic forces' share, which says little of a loosely held atom.", "The carriers' medians are weighted by the heat that each mode carries, and that of the free path needn't be the product of the other two. These medians follow whichever modes still carry the heat, so more scattering can raise them.", "The carriers' speed along a direction is only its part that way, and the figures that name no direction are of the mean.", "Branches are counted from the lowest at each wavevector.", "The phonons' mesh has 675 wavevectors, and a listed mode's share of the heat is that of all its equivalent wavevectors together. The modes nearest Γ also stand for the longer waves that the mesh misses, so their shares, and those of the lowest frequencies, depend on the mesh.", "Tunnelling between branches is in the conductivity, and is left out of the shares of the heat and of the medians. Tunnelling isn't calculated again for any figure in grains, with one isotope or without four-phonon scattering.", "The grains' walls are taken to scatter every phonon.", "The heat capacity and the diffusivity too are the vibrations' alone.", "The supercells' electrons are smeared by 0.2 eV, which weakens any anomaly that comes from the Fermi surface.", "Wavevectors q are in the reciprocal axes of the conventional cell.", "The vibrations are calculated without spin–orbit coupling, which can shift them with such heavy atoms."], "caution": "The crystal's structure or ground state is in some doubt; see the notes after the results.", "structure": {"cell": {"a": 4.422, "c": 24.748}, "sites": [["Bi", "2c", 0, 0, 0.1278], ["Bi", "2d", "1/3", "2/3", 0.2911], ["Bi", "2d", "1/3", "2/3", 0.5335], ["Te", "2c", 0, 0, 0.3604], ["Te", "2d", "1/3", "2/3", 0.0593], ["Te", "2d", "1/3", "2/3", 0.7902]], "relaxed_in": "r²SCAN+rVV10", "starting_structure": "a measured one from the Crystallography Open Database"}, "values": {"conductivity_W_per_m_K": 1.4, "conductivity_by_axis_W_per_m_K": {"a": 1.8, "b": 1.8, "c": 0.48}, "isotopically_pure_conductivity_W_per_m_K": 1.4, "conductivity_in_100_nm_grains_W_per_m_K": 1.1, "lattice_thermal_diffusivity_mm2_per_s": 1.2, "isochoric_heat_capacity_MJ_per_m3_K": 1.17, "heat_carriers": {"median_free_path_nm": 17, "median_speed_km_per_s": 1.0, "median_lifetime_ps": 16, "percent_of_heat_capacity_that_carries_half_the_heat": 3.1}, "heat_carriers_along_the_best_direction": {"median_speed_km_per_s": 0.82, "median_lifetime_ps": 15, "percent_of_heat_capacity_that_carries_half_the_heat": 2.4}, "heat_carriers_along_the_worst_direction": {"median_speed_km_per_s": 0.68, "median_lifetime_ps": 36, "percent_of_heat_capacity_that_carries_half_the_heat": 0.25}, "frequency_below_which_heat_is_carried_cm-1": {"50%": 29, "90%": 79}, "percent_of_heat_by_frequency_cm-1": {"0 to 20": 32, "20 to 40": 39, "40 to 60": 16, "60 to 80": 3, "80 to 100": 4, "100 to 120": 4, "over 120": 2}, "percent_of_heat_by_branch": {"1": 17, "2": 13, "3": 10, "4": 7, "5": 13, "6": 5, "7 to 36": 35}, "modes_that_carry_the_most_heat": [{"branch": 5, "at": "q = (0, 1/15, 1/3)", "equivalent_wavevectors": 6, "frequency_cm-1": 18, "speed_km_per_s": 2.3, "lifetime_ps": 55, "percent_of_heat": 3.1}, {"branch": 5, "at": "q = (1/15, 0, 0)", "equivalent_wavevectors": 6, "frequency_cm-1": 17, "speed_km_per_s": 2.4, "lifetime_ps": 39, "percent_of_heat": 3.1}, {"branch": 2, "at": "q = (1/15, 0, 0)", "equivalent_wavevectors": 6, "frequency_cm-1": 9, "speed_km_per_s": 1.7, "lifetime_ps": 64, "percent_of_heat": 2.5}, {"branch": 1, "at": "q = (1/15, 0, 1/3)", "equivalent_wavevectors": 6, "frequency_cm-1": 8, "speed_km_per_s": 1.1, "lifetime_ps": 180, "percent_of_heat": 2.4}, {"branch": 1, "at": "q = (1/15, 0, 0)", "equivalent_wavevectors": 6, "frequency_cm-1": 9, "speed_km_per_s": 1.6, "lifetime_ps": 49, "percent_of_heat": 1.9}, {"branch": 1, "at": "q = (1/15, 1/15, 1/3)", "equivalent_wavevectors": 12, "frequency_cm-1": 13, "speed_km_per_s": 1.4, "lifetime_ps": 41, "percent_of_heat": 1.4}, {"branch": 1, "at": "q = (1/15, 1/15, 0)", "equivalent_wavevectors": 6, "frequency_cm-1": 11, "speed_km_per_s": 1.1, "lifetime_ps": 100, "percent_of_heat": 1.2}, {"branch": 3, "at": "q = (0, 0, 1/3)", "equivalent_wavevectors": 2, "frequency_cm-1": 9, "speed_km_per_s": 2.0, "lifetime_ps": 84, "percent_of_heat": 1.2}], "heat_capacity_weighted_anharmonic_linewidth_percent_of_frequency": 1.9, "cubic_forces_at_classical_thermal_displacements_percent_of_harmonic": 21, "four_phonon_percent_of_heat_carrying_phonons_scattering": 12, "tunnelling_percent_of_conductivity": 8}, "ground_state": {"method": "r²SCAN+rVV10", "program": "dft", "energy_above_hull_meV_per_atom": 3, "magnetic_order": "none"}, "notes_on_the_results": {"notes": ["In r²SCAN+rVV10 the crystal has no gap, or one of under 0.1 eV. Heat that electrons carry, which is most of a good metal's, is left out, and so is their scattering of phonons. In our test, InAs, InSb and black phosphorus, whose calculated gaps are under 0.1 eV, came within 13% of their measured conductivities. Cu, TiC and θ-TaN came within 15% of the lattice's part in published calculations that have that scattering, but W was 4 times as high. Al was about 2 to 3.5 times as high as published even without it. TiN, HfN, TaC and NbC, which were checked for their high values, were 4 to 9 times as high as published lattice parts.", "The conductivity would be 16% higher without four-phonon scattering, and 4% lower in the relaxation-time approximation.", "Our own correction for the longest sound waves, which phono3py's mesh samples poorly, gives 8% of the conductivity.", "A separate calculation of its harmonic spectrum, by frozen waves, found no imaginary mode at its own wavevectors.", "The remaining notes are on the crystal's structure and ground state.", "The ground state's bands, in r²SCAN+rVV10, touch or overlap only slightly, and that functional can close a real gap.", "Spin–orbit coupling takes the ground state's density of states at the Fermi level from 0.02 to 0.07 per eV per atom."]}, "run_times": {"this_property": ["Drawing of randomly displaced supercells: 1 s on 4 vCPUs (AMD EPYC).", "r²SCAN+rVV10 single point, 94 runs: from 52 s (36 atoms, 18 k-points) to 11 min (60 atoms, 32 k-points) on 16 vCPUs (AMD EPYC), summing to 4.0 h.", "phono3py and FourPhonon, phonon Boltzmann transport with three-phonon scattering and randomly sampled four-phonon processes, after a fit of force constants to given forces (12 atoms, 675 three-phonon q-points): 2.6 min on 16 vCPUs (AMD EPYC).", "Together these used 65 vCPU-hours."]}}